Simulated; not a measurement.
{"formula": "Hf2Fe12P7", "space_group": "P-6", "property": "magnetic moments under pressure", "method": {"name": "r²SCAN, from cells of slightly less and more volume with the shape and atoms relaxed, at 0 K", "program": "dft", "known_error": "In our tests of r²SCAN on three strongly magnetic metals, the net moment's fall with pressure was within 12% of the measured one in two of them, but three times too small in YFe₂, and in 29 crystals whose d ln m/d ln V was 1 or more, another meta-GGA found no magnetic order in half, and typically differed by a factor of two in the rest."}, "notes": ["Those differ slightly, which adds to the error of any difference between the runs, and can by itself fail a check.", "The values leave out spin–orbit coupling.", "The remaining notes are on the crystal's structure and ground state.", "r²SCAN puts the magnetic metals Cr, Fe and Co too low in energy beside many of their compounds, so one that has been made can seem unstable, most of all where that element is among its competing phases.", "r²SCAN can give a metal moments that are too large, or that the real one lacks, and can choose the wrong order."], "caution": "Some of these results are doubtful; see the notes after them.", "values": {"log_moment_slope_with_log_volume": 2.9, "hydrostatic_bulk_modulus_GPa": 192}, "structure": {"cell": {"a": 8.82, "c": 3.616}, "sites": [["Hf", "1a", 0, 0, 0], ["Hf", "1d", "1/3", "2/3", 0.5], ["Fe", "3j", 0.0934, 0.3938, 0], ["Fe", "3j", 0.3848, 0.2113, 0], ["Fe", "3k", 0.0522, 0.7694, 0.5], ["Fe", "3k", 0.5448, 0.1164, 0.5], ["P", "1e", "2/3", "1/3", 0], ["P", "3j", 0.0857, 0.6364, 0], ["P", "3k", 0.2562, 0.043, 0.5]], "relaxed_in": "r²SCAN", "starting_structure": "a calculated one from the Materials Cloud three-dimensional crystals database, as copied in the data set Massive Atomic Diversity"}, "ground_state": {"method": "r²SCAN", "program": "dft", "energy_above_hull_meV_per_atom": 8, "magnetic_order": "ferrimagnetic", "kind_of_order_is_decided_in_this_method": false}, "notes_on_the_results": {"notes": ["With 2% less and more volume (steps of 0.02 in ln V), and the shape and atoms relaxed, in the same magnetic order, the pressure changes by +4.06 and −3.63 GPa, which is a bulk modulus of 192 GPa. Each 1% of volume changes a by 0.31% and c by 0.39%.", "The integral of the spin density's size, which is 0.77 μB per atom, changes by −5.71% when squeezed and by +5.90% when stretched, so d ln m/d ln V is 2.90. The net moment changes by −0.044 and +0.030 μB per formula unit.", "Its elastic constants didn't settle whether the structure is mechanically stable, and these results are for it with its symmetry kept.", "The remaining notes are on the crystal's structure and ground state.", "The magnetic order is undecided, since the lowest states are too close to rank with confidence."]}, "run_times": {"this_property": ["r²SCAN relaxation in a fixed cell, 2 runs (21 atoms, 504 k-points, spin-polarised): 2.4 min (3 steps) and 2.9 min (4 steps) on 16 vCPUs (AMD EPYC).", "r²SCAN relaxation in a fixed cell, 3 runs (21 atoms, 504 k-points, spin-polarised): from 6.5 min to 15 min (both of those: 5 steps) on 16 vCPUs (AMD EPYC), summing to 28 min.", "Together these used 9.0 vCPU-hours."]}}